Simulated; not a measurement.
{"material": "amorphous SiO₂/largely crystalline HfO₂ with an oxide layer of 75% Cs and 25% Ga", "family": "dipole layers between amorphous silica and largely crystalline hafnia", "design": {"dopant": "Ga", "codopant": "Cs", "share": 75}, "added_cations_1e14_per_cm2": {"Cs": 5.44, "Ga": 1.81}, "method": "Learned potentials made this structure. NEP89 quenched the two films, and PET-MAD relaxed them, and then, with every mass set to 25 u, melted the middle of the stack at 5000 K, held it at 3200 K for 4.5 ps, cooled it to 1400 K in 9 ps and then to 100 K, and relaxed it. r²SCAN at 500 eV (PAW, Γ point, dipole correction) then relaxed it for up to 12 steps, towards 0.12 eV/Å. Atoms tagged 0 stayed where the potentials put them, and those tagged 2 moved as one body. The undoped stacks' and crystalline oxides' values were calculated beforehand in the DFT code, with the same PAW files. A threshold shift is the vacuum step of a blank, which is the same stack with a layer of HfO₂, less this stack's.", "check_against_measurements": "This method missed its check: for six elements, differences between mean shifts were 0.32 V off, where 0.25 was allowed and predicting no change gives 0.44. That supports a large change's direction, and not its size. The other quantities are unchecked. No measured shift was compared for Cs. No measured shift was compared for Ga.", "limits": "There is no silicon channel, gate metal or fixed charge, and the layer was put at the interface by hand. The potentials have no explicit long-range electrostatics. PET-MAD's energies favour large dipoles more than r²SCAN's do, so it probably exaggerates differences between layers. The slab's free faces can set its gap. The melt's height is fixed by an assumed volume for each oxide, which the added thickness mostly repeats.", "note": "This is one small glass. Its step scatters from glass to glass by 0.6 to 1.2 V, depending on the layer, so only the mean of many is a prediction. A state's shares are as the DFT code divides it among the atoms, and another division would give other shares.", "zero_of_the_shifts": "The blank only adds HfO₂ to HfO₂, which should shift nothing, yet its vacuum step lies 0.26 ± 0.05 V from that of the stack with no layer, for an unknown cause. So the zero of these shifts is unsure by about that much, and those from the blank were mostly more negative than the measured ones.", "threshold_shift_of_all_cells_V": {"mean": -1.679, "standard_error": 0.126, "cells": 123, "mean_from_the_stack_with_no_layer": -1.419}, "r2SCAN": {"vacuum_step_hafnia_less_silica_eV": 0.637, "slab_gap_eV": 3.336, "highest_filled_state_shares": {"O": 0.91, "Si": 0.0, "Hf": 0.05, "Ga": 0.01, "Cs": 0.03}, "lowest_empty_state_shares": {"O": 0.7, "Si": 0.24, "Hf": 0.01, "Ga": 0.0, "Cs": 0.05}, "threshold_shift_V": -2.182, "largest_force_left_eV_per_angstrom": 0.092, "dopants": {"Cs": {"effective_coordination_number": 4.67, "oxygen_bond_angstrom": 3.037, "share_of_its_oxygens_on_Si": 0.41, "share_of_its_oxygens_on_Hf": 0.59}, "Ga": {"effective_coordination_number": 3.88, "oxygen_bond_angstrom": 1.841, "share_of_its_oxygens_on_Si": 0.0, "share_of_its_oxygens_on_Hf": 1.0}}, "Si_O_Si_bridges": 47, "oxygens_on_one_Si": 2, "O_O_bonds": 0}, "structure_from_the_learned_potentials": {"cell_angstrom": [10.5, 10.5, 30.0], "elements": "O Si Si Si O O O Si O O O O O O O Si O O Si Si O O Si O O Si O O Si O Si O Si O Si O O O Si O O O O O Si Si O O O Si O O O O Si O O Si O O O O O Si O Si O Si Si Si O O O O O Hf O Hf O O Hf Hf Hf Hf Hf O O O Hf O O O O Hf O Hf O O O O O O O O O O O O O Hf O Hf Hf O Hf Hf O O O O Hf Hf O O O Hf O O Hf O Hf Hf Hf O O O Hf O O O O Hf O O Ga O O Cs Cs Cs Ga O O O Cs Cs Cs O", "tags": "11101010011010101100010010001110100001111110111101101010100001010011101011112111111121212122222122121222122212212221111121112221112222112212212111111111111111", "positions_angstrom": [[0.845, 7.442, 13.032], [6.285, 9.556, 10.33], [1.888, 6.822, 11.973], [6.634, 8.382, 7.404], [5.737, 1.907, 12.866], [3.826, 2.789, 8.719], [7.548, 9.632, 11.328], [9.465, 2.589, 8.172], [0.504, 2.255, 7.708], [8.774, 6.36, 13.171], [1.531, 7.338, 10.448], [0.215, 10.23, 7.666], [4.921, 5.737, 10.711], [9.564, 5.928, 5.984], [5.592, 0.525, 10.482], [0.152, 10.073, 6.03], [0.053, 3.132, 11.758], [8.131, 2.32, 12.113], [8.408, 1.641, 5.735], [4.251, 2.934, 7.179], [5.741, 6.997, 7.406], [5.266, 8.432, 10.939], [5.97, 5.375, 7.327], [7.142, 5.053, 6.263], [7.451, 5.317, 11.132], [5.689, 0.572, 5.997], [8.088, 7.968, 6.861], [10.138, 7.206, 8.295], [9.45, 2.015, 11.29], [1.705, 5.215, 12.124], [6.169, 4.741, 10.318], [8.391, 1.663, 7.37], [2.765, 2.494, 9.905], [6.766, 9.087, 8.846], [2.854, 0.858, 6.043], [1.548, 0.157, 5.371], [4.211, 0.313, 5.327], [1.677, 1.228, 9.802], [10.493, 7.076, 9.869], [7.027, 4.289, 13.508], [5.914, 3.204, 10.649], [9.287, 8.958, 13.143], [1.843, 3.816, 9.985], [4.683, 4.481, 6.88], [9.838, 7.512, 13.773], [4.943, 7.036, 11.686], [6.083, 6.72, 12.847], [9.228, 2.279, 9.72], [3.076, 2.492, 6.118], [7.173, 2.607, 13.421], [10.28, 5.511, 10.362], [6.43, 4.784, 8.763], [9.645, 8.259, 10.617], [9.149, 4.119, 7.775], [7.392, 5.668, 12.721], [2.651, 0.53, 7.653], [3.44, 7.216, 12.323], [9.586, 7.378, 6.762], [9.504, 0.503, 5.336], [8.792, 3.213, 5.336], [6.974, 1.133, 5.146], [3.638, 2.107, 11.221], [6.045, 9.573, 6.491], [5.259, 1.9, 11.313], [5.433, 1.809, 7.034], [8.686, 4.574, 6.282], [9.843, 0.414, 11.455], [9.12, 9.441, 11.607], [0.784, 4.404, 11.056], [1.196, 0.878, 8.287], [7.698, 1.952, 14.726], [10.424, 8.464, 5.864], [8.188, 2.749, 21.145], [4.217, 3.08, 16.251], [9.966, 2.35, 19.313], [8.327, 6.6, 19.568], [10.159, 1.294, 23.038], [3.04, 4.054, 20.785], [4.908, 7.849, 21.101], [9.563, 5.123, 18.894], [2.856, 1.634, 16.003], [9.987, 4.098, 20.535], [10.206, 8.954, 20.647], [6.835, 9.391, 20.725], [6.659, 5.073, 24.427], [8.395, 7.864, 21.241], [4.91, 9.025, 24.791], [4.943, 2.662, 21.227], [4.911, 7.657, 23.321], [1.5, 8.156, 21.213], [3.155, 3.822, 22.841], [6.659, 6.54, 23.032], [10.162, 3.822, 22.844], [10.159, 5.071, 24.43], [3.157, 1.293, 23.036], [4.996, 1.333, 19.514], [4.906, 3.775, 24.792], [1.412, 9.021, 24.793], [6.789, 8.114, 19.205], [10.158, 6.541, 23.037], [3.092, 0.186, 19.397], [1.411, 3.774, 24.804], [1.408, 0.964, 24.854], [8.409, 0.968, 24.852], [1.956, 2.106, 14.46], [8.405, 6.219, 24.85], [6.666, 3.82, 22.844], [4.91, 0.966, 24.845], [4.669, 5.232, 20.607], [4.91, 2.407, 23.32], [6.666, 9.07, 22.838], [1.447, 1.541, 19.299], [1.408, 7.656, 23.318], [1.408, 6.218, 24.851], [8.41, 7.658, 23.319], [5.058, 6.862, 19.017], [8.302, 5.222, 21.079], [9.752, 7.933, 19.018], [1.414, 1.786, 17.33], [3.297, 8.086, 19.018], [10.159, 10.318, 24.424], [3.312, 9.099, 20.753], [1.535, 2.469, 21.157], [5.06, 7.995, 17.139], [3.161, 6.542, 23.036], [6.661, 10.321, 24.423], [10.161, 9.07, 22.837], [5.029, 10.359, 20.924], [6.466, 4.166, 20.655], [8.697, 10.338, 20.97], [1.408, 2.409, 23.327], [8.411, 2.411, 23.325], [3.158, 10.318, 24.423], [8.414, 3.776, 24.802], [0.517, 10.345, 19.531], [6.665, 5.565, 19.074], [3.158, 5.07, 24.428], [6.663, 1.292, 23.033], [2.959, 10.058, 15.861], [4.911, 6.218, 24.854], [8.412, 9.024, 24.794], [3.841, 9.448, 17.509], [3.158, 9.07, 22.836], [3.305, 2.849, 19.117], [8.531, 1.373, 19.994], [5.989, 3.092, 18.913], [1.346, 4.975, 20.457], [6.394, 9.84, 14.835], [4.046, 5.636, 15.023], [9.723, 9.932, 16.834], [4.571, 3.751, 17.878], [4.091, 5.478, 17.92], [9.944, 7.479, 15.316], [4.895, 0.582, 17.604], [9.89, 3.495, 15.865], [2.122, 10.413, 12.794], [1.234, 6.39, 17.667], [6.95, 0.604, 19.412]]}, "structure_after_r2SCAN": {"cell_angstrom": [10.5, 10.5, 30.0], "elements": "O Si Si Si O O O Si O O O O O O O Si O O Si Si O O Si O O Si O O Si O Si O Si O Si O O O Si O O O O O Si Si O O O Si O O O O Si O O Si O O O O O Si O Si O Si Si Si O O O O O Hf O Hf O O Hf Hf Hf Hf Hf O O O Hf O O O O Hf O Hf O O O O O O O O O O O O O Hf O Hf Hf O Hf Hf O O O O Hf Hf O O O Hf O O Hf O Hf Hf Hf O O O Hf O O O O Hf O O Ga O O Cs Cs Cs Ga O O O Cs Cs Cs O", "tags": "11101010011010101100010010001110100001111110111101101010100001010011101011112111111121212122222122121222122212212221111121112221112222112212212111111111111111", "positions_angstrom": [[0.846, 7.411, 13.07], [6.28, 9.502, 10.352], [1.87, 6.796, 11.992], [6.634, 8.382, 7.404], [5.75, 1.9, 12.858], [3.826, 2.789, 8.719], [7.555, 9.603, 11.318], [9.465, 2.589, 8.172], [0.504, 2.255, 7.708], [8.761, 6.37, 13.158], [1.512, 7.309, 10.463], [0.215, 10.23, 7.666], [4.905, 5.642, 10.736], [9.564, 5.928, 5.984], [5.551, 0.455, 10.508], [0.152, 10.073, 6.03], [0.069, 3.083, 11.723], [8.167, 2.233, 12.17], [8.408, 1.641, 5.735], [4.251, 2.934, 7.179], [5.741, 6.997, 7.406], [5.296, 8.327, 10.905], [5.97, 5.375, 7.327], [7.142, 5.053, 6.263], [7.45, 5.276, 11.13], [5.689, 0.572, 5.997], [8.088, 7.968, 6.861], [10.138, 7.206, 8.295], [9.455, 1.972, 11.287], [1.681, 5.191, 12.12], [6.174, 4.683, 10.325], [8.391, 1.663, 7.37], [2.773, 2.485, 9.918], [6.766, 9.087, 8.846], [2.854, 0.858, 6.043], [1.548, 0.157, 5.371], [4.211, 0.313, 5.327], [1.686, 1.222, 9.794], [10.484, 7.046, 9.877], [7.066, 4.25, 13.496], [5.959, 3.123, 10.592], [9.327, 8.954, 13.133], [1.852, 3.805, 9.979], [4.683, 4.481, 6.88], [9.824, 7.506, 13.793], [4.936, 6.96, 11.694], [6.062, 6.651, 12.857], [9.207, 2.266, 9.714], [3.076, 2.492, 6.118], [7.182, 2.573, 13.446], [10.274, 5.472, 10.334], [6.43, 4.784, 8.763], [9.619, 8.22, 10.604], [9.149, 4.119, 7.775], [7.396, 5.639, 12.723], [2.651, 0.53, 7.653], [3.434, 7.174, 12.315], [9.586, 7.378, 6.762], [9.504, 0.503, 5.336], [8.792, 3.213, 5.336], [6.974, 1.133, 5.146], [3.65, 2.103, 11.225], [6.045, 9.573, 6.491], [5.27, 1.859, 11.314], [5.433, 1.809, 7.034], [8.686, 4.574, 6.282], [9.86, 0.373, 11.399], [9.124, 9.411, 11.602], [0.779, 4.377, 11.05], [1.196, 0.878, 8.287], [7.605, 1.981, 14.817], [10.424, 8.464, 5.864], [7.665, 3.141, 21.441], [3.709, 3.563, 16.552], [9.448, 2.758, 19.625], [7.844, 7.003, 19.896], [9.647, 1.694, 23.353], [2.527, 4.449, 21.115], [4.4, 8.255, 21.417], [9.057, 5.498, 19.229], [2.456, 1.995, 16.374], [9.483, 4.492, 20.888], [9.699, 9.368, 20.936], [6.324, 9.793, 21.048], [6.147, 5.473, 24.742], [7.898, 8.273, 21.545], [4.398, 9.425, 25.106], [4.429, 3.053, 21.52], [4.398, 8.057, 23.636], [0.98, 8.584, 21.524], [2.643, 4.222, 23.156], [6.147, 6.94, 23.347], [9.65, 4.222, 23.159], [9.646, 5.471, 24.745], [2.645, 1.693, 23.351], [4.475, 1.754, 19.822], [4.394, 4.175, 25.106], [0.9, 9.421, 25.108], [6.291, 8.522, 19.521], [9.646, 6.941, 23.352], [2.572, 0.595, 19.713], [0.899, 4.174, 25.118], [0.896, 1.364, 25.168], [7.897, 1.368, 25.167], [1.849, 2.224, 14.649], [7.893, 6.619, 25.165], [6.154, 4.22, 23.159], [4.398, 1.366, 25.16], [4.159, 5.625, 20.907], [4.398, 2.807, 23.635], [6.154, 9.47, 23.153], [0.92, 1.96, 19.569], [0.896, 8.056, 23.633], [0.896, 6.618, 25.166], [7.898, 8.058, 23.634], [4.566, 7.274, 19.371], [7.81, 5.626, 21.413], [9.272, 8.32, 19.31], [0.906, 2.253, 17.592], [2.769, 8.46, 19.37], [9.647, 10.718, 24.739], [2.795, 9.499, 21.087], [1.025, 2.861, 21.443], [4.54, 8.441, 17.492], [2.649, 6.942, 23.351], [6.149, 10.721, 24.738], [9.649, 9.47, 23.152], [4.518, 10.756, 21.202], [5.968, 4.568, 20.976], [8.175, 10.745, 21.256], [0.896, 2.809, 23.642], [7.899, 2.811, 23.64], [2.646, 10.718, 24.738], [7.902, 4.176, 25.117], [-0.003, 10.76, 19.8], [6.179, 5.973, 19.4], [2.646, 5.47, 24.743], [6.151, 1.692, 23.348], [2.26, 10.344, 16.331], [4.399, 6.618, 25.168], [7.9, 9.424, 25.109], [3.276, 9.845, 17.9], [2.646, 9.47, 23.151], [2.792, 3.276, 19.414], [8.003, 1.77, 20.282], [5.493, 3.499, 19.207], [0.835, 5.382, 20.816], [6.182, 10.255, 15.793], [3.821, 6.126, 15.328], [9.796, 10.096, 16.852], [4.062, 4.18, 18.198], [3.641, 5.918, 18.209], [9.897, 7.492, 15.34], [4.246, 1.075, 17.818], [8.835, 3.863, 16.718], [2.017, 10.542, 13.151], [0.795, 6.646, 17.954], [6.413, 1.007, 19.685]]}, "run_times": ["melt and quench of 2 cells with the learned potential PET-MAD, 64 runs (158 atoms): 3,193 to 6,081 s each on 4 vCPUs (AMD EPYC).", "r²SCAN relaxation, 125 runs (158 atoms): 126 to 1,366 s each on 16 vCPUs (AMD EPYC, Intel Xeon).", "HSE06 single point, 4 runs (158 atoms): 643 to 978 s each on 16 vCPUs (AMD EPYC, Intel Xeon)."]}